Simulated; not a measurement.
{"formula": "Na2Ga2GeO6", "space_group": "C2/m", "property": "point defect", "of": {"defect": "Sm on Na's site"}, "method": {"name": "r²SCAN supercell at one k-point, searched from several starting structures in PBEsol, relaxed in VASP, given its energies by single points in our DFT code, corrected for its size, and set against HSE06's band edges, with the 4f electrons of Sm held in the core, as many as Sm³⁺ has", "program": "VASP 6.6.1 for the supercells' structures, with our DFT code for their energies, our DFT code for the band edges and the permittivity, and pydefect 0.10.1 for the correction", "known_error": "This sort of defect wasn't checked systematically, but donors' levels deeper than 0.1 eV were 0.4 eV from measured ones on average, and anion vacancies' 0.6 eV; any level at which the 4f shell of Sm gains or loses an electron is missing, and so is any charge that needs one; formation energies were 0.5 eV off for Schottky and Frenkel pairs, nearly all in halides, and a like calculation of neutral oxygen vacancies was 0.8 eV off. All those tests but the oxygen vacancies' had VASP's energies for the supercells, and not our DFT code's. The cells weren't relaxed again in our DFT code, which would usually change the energies only slightly."}, "notes": ["Charges from +2 to 0 were calculated, in a supercell of 88 atoms whose images lie 10.1 Å apart. There, at one mean-value k-point, away from Γ, VASP relaxed ten defect structures with PBEsol, and then, with r²SCAN, the best at each charge that the defect held. A relaxation stops, often at its first step in the second functional, once it is predicted to gain under 4 meV more in the first or 8 meV in the second, and that gain is counted. One that runs out of steps may have up to 50 meV left. The size correction (after Kumagai and Oba) uses a static permittivity of 5.2 to 11.1 by axis.", "The 4f electrons of Sm are held in the core, so any band edge, level or trapping that they would bring is left out.", "The remaining notes are on the crystal's structure and ground state.", "The gap in r²SCAN is typically 20 to 30% too narrow, by our tests."], "caution": "Some of these results are doubtful; see the notes after them.", "values": {"host_band_gap_eV": 5.15, "stable_charges": [2, 1], "further_charges_may_be_stable": true, "transition_levels": [{"charges": "+2/+1", "above_valence_band_eV": null, "below_conduction_band_eV": null}], "formation_energy_with_fermi_level_at_valence_band_top_eV": {"+2": -4.27, "+1": null}, "formation_energy_with_fermi_level_in_mid_gap_eV": 0.88, "growth_for_these_energies": {"favours_the_defect": "most", "chemical_potentials_from_elements_at_0_K_eV": {"Sm": -5.55, "Na": -1.57}, "in_equilibrium_with": ["the phases into which the crystal would decompose, in its place", "elemental Ge", "solid NaGaO₂ from the Materials Project", "solid NaGaGeO₄ (structure by analogy)", "solid Sm₃Ga₅O₁₂ from the Materials Project", "solid Na₂GeO₃ from the Materials Project"]}, "unpaired_electrons_outside_4f_shells": {"+2": 0, "+1": 1}}, "structure": {"cell": {"a": 5.074, "b": 8.725, "c": 5.719, "beta": 107.57}, "sites": [["Na", "4g", 0, 0.1696, 0], ["Ga", "4h", 0, 0.3344, 0.5], ["Ge", "2c", 0, 0, 0.5], ["O", "4i", 0.254, 0, 0.3145], ["O", "8j", 0.222, 0.1626, 0.6887]], "relaxed_in": "r²SCAN", "starting_structure": "a calculated one from the Alexandria database"}, "ground_state": {"method": "r²SCAN", "program": "our DFT code", "energy_above_hull_meV_per_atom": 12, "magnetic_order": "none"}, "notes_on_the_results": {"notes": ["Aligned by the mean electrostatic potential, HSE06's valence-band top lies 0.80 eV below r²SCAN's, and its conduction-band bottom 0.28 eV above r²SCAN's, whose gap is 4.07 eV with the supercell's settings. Unless it is said below, a deep level stays put while those edges move, so its depth changes by that edge's shift.", "The formation energies and levels are from single points in our DFT code with r²SCAN, at the same k-point, on the structures that VASP relaxed: the perfect cell's and the defect's at a charge of +2, and also as the trapped electron distorts it. The elements' energies are our DFT code's too, as the chemical potentials are. The structures, the spins, the orbitals that decide which states count, the band masses and the relaxation that follows a capture are VASP's. So are r²SCAN's own gap and band edges above. Our DFT code holds the 4f electrons of Sm in the core too, with an f projector that was set by agreement with VASP.", "It isn't known whether the defect can turn negative.", "At a charge of +2, it has 6 O at 2.32 to 2.37 Å, where Na had 6 O at 2.38 to 2.41 Å and 2 Na at 2.90 Å (of which 2 Na are now 3.16 Å away). At a charge of +1 the defect has the localised electron. 37% of its orbital is on one Ge, with 49% in all on five O nearby. The Ge's 6 bonds to O, of 1.88 to 2.00 Å, lengthen by between 0.01 and 0.34 Å.", "These energies put the crystal 12 meV per atom above its competing phases of other formulas, which is within the functional's error, so it is taken as level with them, which narrows the chemical potentials' range or fixes them.", "The following capture's numbers are only for information, and aren't settled, since the energy of one of its two charges isn't. At a charge of +1 the defect can capture a hole from the valence-band top, which frees 4.37 eV. The atoms then move, by 2.5 amu^½ Å in mass-weighted distance, and give 1.86 eV to phonons, so the emission peaks at 2.50 eV. Of that relaxation, 0.42 eV is the correction for the cell's size, mostly for the ions' polarisation beyond it. The motion and its forces are only those within the cell. By the forces that set off that motion, the phonons' mean energy is 59 meV, and so the Huang–Rhys factor is 32. That makes the band 0.78 eV wide at half its height in the cold, and 0.86 eV at 300 K. The two states' parabolas cross 0.84 eV up, which is the classical barrier to capture without light. Any error in HSE06's gap passes into these energies.", "At a charge of +1 the electron is loosely trapped. In our tests such ones came out up to 1.1 eV deeper than in HSE06, so that charge's energy and levels aren't settled. Whether a charge more negative than +1 is stable isn't known, since that turns on an energy that this method can't give.", "These numbers aren't settled, and are only for information. With the Fermi level at the valence-band top, the formation energy came out at 0.10 eV at a charge of +1 and 5.18 eV or less at 0. A bound isn't a run's energy, but that of the next charge with a weakly bound carrier added. A localised carrier's energy is from an orbital of the distorted cell without it, and moves with its band edge from r²SCAN to HSE06. Counted from the valence-band top, the runs put the level (+2/+1) at 4.37 eV.", "O₂ is taken as no richer than at 1000 K and 1 bar, and all else is at 0 K. With the Fermi level less than 2.13 eV above the valence-band top its energy is below zero, so it would form until it had pushed the Fermi level back.", "Only the nearest neighbours are listed, so longer bonds may be left out. HSE06 often makes so wide a gap too narrow, by a few tenths of an eV or, in the widest, by over 2 eV, so levels may lie further from one edge or both than is given, and one just inside the true gap may be missed. The edges' error also passes into the formation energies of charged states, and of those with a shallow or localised carrier."]}, "run_times": {"this_property": ["Our DFT code, r²SCAN single point (11 atoms, 84 k-points): 10 s on 4 vCPUs (Intel Xeon).", "Our DFT code, HSE06 single point with band energies (11 atoms, 45 k-points, bands at 3 k-points): 18 s on 16 vCPUs (AMD EPYC).", "Our DFT code, r²SCAN single point with band energies (11 atoms, 180 k-points, bands at 4 k-points): 20 s on 4 vCPUs (Intel Xeon).", "Our DFT code, r²SCAN DFPT Γ-point phonons, permittivity and Born charges with their ground state (11 atoms, 84 k-points, further k-points of its own for the field's response): 32 s on 16 vCPUs (Intel Xeon).", "pydefect, finite-size charge corrections, 11 runs: 2 to 4 s each on 4 vCPUs, summing to 30 s.", "Our DFT code, r²SCAN single point, 2 runs (88 atoms, 1 k-point, charged cell): 10 to 11 s each on 16 vCPUs (Intel Xeon).", "Our DFT code, r²SCAN single point (88 atoms, 1 k-point): 3.8 min on 4 vCPUs (Intel Xeon).", "Our DFT code, r²SCAN single point with band energies (11 atoms, 180 k-points, bands at 18 k-points): 25 s on 4 vCPUs (Intel Xeon).", "Its runs, timed or not, include those on the perfect crystal, and any on an element, but not those behind its hull of competing phases."]}}